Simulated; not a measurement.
{"formula": "LaOs4B4", "space_group": "P4_2/n", "property": "plasma frequency and Fermi velocity", "method": {"name": "r²SCAN", "program": "The DFT code and BoltzTraP2 26.3.1", "known_error": "In our tests on 28 metals, its plasma frequencies missed the measured ones by 13% in the median and were mostly too high, most of all in the magnets Fe and FeSn, at 1.7 and 2.6 times the measured."}, "notes": ["BoltzTraP2 interpolated the bands from 888 irreducible k-points. The sums over the Fermi surface are at 300 K, without spin–orbit coupling. The plasma frequency is Drude's, unscreened. All electrons are taken to have one mean free path λ, which isn't calculated. Correlations that make electrons heavier are left out."], "values": {"plasma_frequency_eV": 2.16, "rms_fermi_velocity_1e5_m_per_s": 1.8, "resistivity_times_mean_free_path_1e-16_ohm_m2": 20.7, "lowest_plasma_frequency_eV": 2.0, "highest_plasma_frequency_eV": 2.45, "resistivity_times_mean_free_path_along_best_axis_1e-16_ohm_m2": 16.2, "resistivity_times_mean_free_path_along_worst_axis_1e-16_ohm_m2": 23.9}, "structure": {"origin_choice": 2, "cell": {"a": 7.642, "c": 3.983}, "sites": [["La", "2a", 0.25, 0.25, 0.25], ["Os", "8g", 0.105, 0.6443, 0.1411], ["B", "8g", 0.031, 0.9143, 0.1416]], "relaxed_in": "r²SCAN", "starting_structure": "a calculated one from the Materials Project"}, "ground_state": {"method": "r²SCAN", "program": "dft", "energy_above_hull_meV_per_atom": 0, "magnetic_order": "none"}, "notes_on_the_results": {"notes": ["The plasma frequency is 2.00 eV in the ab plane and 2.45 along c, with a root mean square of 2.16. On their own k-mesh, these sums have 0.71 states per eV and atom at the Fermi level.", "The resistivity times λ is 23.9 × 10⁻¹⁶ Ω m² in the ab plane and 16.2 along c, with a harmonic mean of 20.7."]}, "run_times": {"this_property": ["r²SCAN single point with band energies, 7 runs (18 atoms, 180 k-points): from 14 s (bands at 49 k-points) to 60 s (bands at 888 k-points) on 16 vCPUs (AMD EPYC), summing to 3.0 min.", "BoltzTraP2, band interpolation and Boltzmann transport, 4 runs (18 atoms, 6 bands): from 4 s (49 irreducible k-points) to 9 s (888 irreducible k-points) on 4 vCPUs (AMD EPYC), summing to 21 s.", "Together these used 49 vCPU-minutes."]}}